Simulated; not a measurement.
{"formula": "Ni2Pt2Cu", "space_group": "Immm", "property": "electric field gradients and quadrupole couplings", "method": {"name": "r²SCAN", "program": "our DFT code", "known_error": "These runs use our DFT code's usual PAW data, as the ground state did."}, "notes": ["The gradients are for atoms at rest. Vzz is the tensor's principal value of largest size. A coupling is the size of eQVzz/h, for the isotope's tabulated quadrupole moment Q (Stone, IAEA, INDC(NDS)-0833, 2021).", "Spin–orbit coupling is left out, which can move the gradients at and beside Pt. In our tests it moved some heavy elements' by next to nothing, and Bi's in Bi₂Se₃ by over half.", "We haven't compared a gradient at Pt with measurement, so the known error doesn't cover it.", "The gradients are those of the magnetic state, whose order, uneven filling of the orbitals or slight distortion can give a site a gradient or an asymmetry that the structure's symmetry forbids. Where it makes a site's atoms differ, the largest is given. An NQR line leaves out the hyperfine field of that order, which would split it.", "The remaining notes are on the crystal's structure and ground state.", "r²SCAN can give a metal moments that are too large, or that the real one lacks, and can choose the wrong order."], "caution": "Some of these results are doubtful; see the notes after them.", "values": {"sites": {"Ni": {"Vzz_1e21_V_per_m2": 1.5, "asymmetry": 0.29, "isotope": "61Ni", "quadrupole_coupling_size_MHz": 5.88, "highest_NQR_line_MHz": 2.98}, "Pt": {"Vzz_1e21_V_per_m2": 3.75, "asymmetry": 0.8, "Vzz_axis": "along b"}, "Cu": {"Vzz_1e21_V_per_m2": -3.1, "asymmetry": 0.17, "isotope": "63Cu", "quadrupole_coupling_size_MHz": 16.5, "highest_NQR_line_MHz": 8.29}}}, "structure": {"cell": {"a": 2.673, "b": 3.691, "c": 13.116}, "sites": [["Ni", "4i", 0, 0, 0.4056], ["Pt", "4i", 0, 0, 0.1911], ["Cu", "2a", 0, 0, 0]], "relaxed_in": "r²SCAN", "starting_structure": "a calculated one from the Alexandria database"}, "ground_state": {"method": "r²SCAN", "program": "our DFT code", "energy_above_hull_meV_per_atom": 94, "magnetic_order": "ferromagnetic"}, "notes_on_the_results": {"notes": ["At Pt, a coarser mesh of k-points changes the gradient by 6%.", "By Löwdin's projections in our DFT code, Pt's d orbitals hold 9.05 electrons, and dxy + dx²−y² − (dxz + dyz)/2 − dz² is −0.03, with z along the axis of Vzz. These counts move charge from anions to cations, so they compare only between sites with like neighbours, and to about 0.03 electron. A positive imbalance makes Vzz more positive, but uneven p orbitals, which aren't counted, often outweigh it.", "The gradient at Pt is what is left of large parts that cancel.", "The gradient at Ni is less sure than the known error says. In our repeats of gradients over 0.3 × 10²¹ V/m² that passed our other checks, our DFT code's and VASP's sizes differed by over a quarter at 17 of 48 sites of Ni, against 4% of the sites of most other elements.", "At Ni and Cu, a coarser mesh of k-points may change the gradient by up to a quarter, or by 0.04 × 10²¹ V/m² where it is small."]}, "run_times": {"this_property": ["Our DFT code, r²SCAN single point with electric field gradients (5 atoms, 7,500 k-points, spin-polarised): 69 s on 16 vCPUs (Intel Xeon).", "Our DFT code, r²SCAN single point with electric field gradients on a coarser k-mesh as a check (5 atoms, 3,125 k-points, spin-polarised): 4.8 min on 4 vCPUs (Intel Xeon).", "Our DFT code, r²SCAN single point (5 atoms, 1,620 k-points, spin-polarised): 3.0 min on 4 vCPUs (Intel Xeon).", "Together these used 50 vCPU-minutes."]}}